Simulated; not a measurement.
{"formula": "Ca3Zn", "space_group": "Cmcm", "property": "surface energy and work function", "of": {"face": "(0 1 0)", "termination": "Ca, with 2 Ca at 0.96 Å beneath it as cut"}, "method": {"name": "r²SCAN on a slab", "program": "dft", "known_error": "In our r²SCAN tests on four faces of Fe and Ni, work functions were 0.25 to 1.0 eV too low, and Fe's mean surface energy matched measurement; other magnets' are untested."}, "notes": ["The slab was started in the crystal's magnetic order, and no other was tried at the face.", "The surface stress is rough: in our test on one face of a metal, it went from 0.8 to 1.9 N/m with the mesh and the thickness.", "The cut breaks 24.1 Ca–Ca (3.99 to 4.02 Å) bonds per nm², for the two new faces together.", "The slab is bare and stoichiometric. A learned potential (PET-OMat) chose its cut and starting positions, from which r²SCAN relaxed it. A reconstruction may have been missed, and no other thickness was tried."], "caution": "The crystal's structure or ground state is in some doubt; see the notes after the results.", "structure": {"cell": {"a": 4.094, "b": 13.228, "c": 10.137}, "sites": [["Ca", "4c", 0, 0.0719, 0.25], ["Ca", "8f", 0, 0.3558, 0.0632], ["Zn", "4c", 0, 0.7459, 0.25]], "relaxed_in": "r²SCAN", "starting_structure": "a calculated one from the Materials Project", "slab": {"atoms": 16, "thickness_A": 13.2, "surface_cell": {"a": 4.09, "b": 10.14, "gamma": 90.0}}}, "values": {"surface_energy_J_per_m2": 0.44, "work_function_eV": 2.86, "tensile_surface_stress_averaged_over_directions_N_per_m": 0.0, "outer_atoms_move_out_from_slab_middle_A": {"Ca": -0.13}}, "ground_state": {"method": "r²SCAN", "program": "dft", "energy_above_hull_meV_per_atom": 1, "magnetic_order": "ferromagnetic", "kind_of_order_is_decided_in_this_method": false}, "notes_on_the_results": {"notes": ["The remaining notes are on the crystal's structure and ground state.", "The magnetic order is undecided, since a rougher run with opposed spins, which are slight within the atomic spheres, ended near or below parallel spins and wasn't followed up. DFT often gives a metal weak moments that the real one lacks, so this one's may not be real."]}, "run_times": {"this_property": ["The learned potential PET-OMat, first guess at the structure, which DFT may not use (8 atoms): 8 s on 4 vCPUs (Intel Xeon).", "The learned potential PET-OMat, screening and relaxations of candidate slabs, 3 runs (at most 96 atoms): from 28 s (1 face) to 3.0 min (13 faces) on 16 vCPUs, summing to 4.0 min.", "r²SCAN relaxation in a fixed cell (16 atoms, 36 k-points, spin-polarised, cell with vacuum, 4 steps): 6.2 min on 4 vCPUs (Intel Xeon Platinum 8488C).", "r²SCAN relaxation in a fixed cell, 3 runs (spin-polarised, cell with vacuum): from 87 s (16 atoms, 81 k-points, 4 steps) to 15 min (40 atoms, 12 k-points, 12 steps) on 16 vCPUs, summing to 24 min.", "r²SCAN single point, 4 runs (spin-polarised): from 3.9 min (8 atoms, 840 k-points) to 32 min (16 atoms, 112 k-points, cell with vacuum) on 4 vCPUs, summing to 45 min.", "r²SCAN single point, 3 runs (spin-polarised): from 7.0 min (40 atoms, 30 k-points, cell with vacuum) to 19 min (8 atoms, 960 k-points) on 16 vCPUs, summing to 35 min.", "Together these used 20 vCPU-hours.", "These runs were for 4 cuts of its faces together."]}}